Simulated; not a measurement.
{"formula": "ScSbTe3", "space_group": "Pnma", "property": "point defect", "of": {"defect": "Mg on Sc's site"}, "method": {"name": "r²SCAN+rVV10 supercell at one k-point, searched from several starting structures in PBEsol, corrected for its size, and set against HSE06's band edges", "program": "VASP 6.6.1, with our DFT code for the band edges and the permittivity, and pydefect 0.10.1 for the correction", "known_error": "Twenty-four acceptors' levels were 0.26 eV from measured ones on average, and mostly too deep; formation energies were 0.5 eV off for Schottky and Frenkel pairs, nearly all in halides, and a like calculation of neutral oxygen vacancies was 0.8 eV off."}, "notes": ["Charges from +1 to −1 were calculated, in a supercell of 60 atoms whose images lie 10.5 Å apart. There, at one mean-value k-point, away from Γ, VASP relaxed nine defect structures with PBEsol, and then, with r²SCAN+rVV10, the best at each charge that the defect held. A relaxation stops, often at its first step in the second functional, once it is predicted to gain under 4 meV more in the first or 8 meV in the second, and that gain is counted. One that runs out of steps may have up to 50 meV left. The size correction (after Kumagai and Oba) uses a static permittivity of 19 to 35 by axis.", "Only the nearest neighbours are listed, so longer bonds may be left out.", "The remaining notes are on the crystal's structure and ground state.", "Without spin–orbit coupling, a narrow gap in r²SCAN+rVV10 of a compound of Sb, Te, Hg or Tl can be too wide as well as too narrow.", "With spin–orbit coupling a gap in r²SCAN+rVV10 is usually too narrow, so it needn't be nearer the real one than the gap without."], "caution": "The crystal's structure or ground state is in some doubt; see the notes after the results.", "values": {"host_band_gap_eV": 1.15, "stable_charges": [0, -1], "transition_levels": [{"charges": "0/-1", "above_valence_band_eV": 0.01, "below_conduction_band_eV": 1.14, "kind": "shallow acceptor"}], "formation_energy_with_fermi_level_at_valence_band_top_eV": {"+1": 0.98, "0": 0.78, "-1": 0.79}, "formation_energy_with_fermi_level_in_mid_gap_eV": 0.21, "growth_for_these_energies": {"favours_the_defect": "most", "chemical_potentials_from_elements_at_0_K_eV": {"Mg": -1.97, "Sc": -3.47}, "in_equilibrium_with": ["the phases into which the crystal would decompose, in its place", "solid Sc₂Te₃ from the Materials Project", "solid MgTe from the Materials Project", "solid MgTe₂ from the Materials Project"]}}, "structure": {"cell": {"a": 10.54, "b": 4.187, "c": 14.708}, "sites": [["Sc", "4c", 0.1518, 0.25, 0.0357], ["Sb", "4c", 0.047, 0.25, 0.6447], ["Te", "4c", 0.1666, 0.25, 0.4688], ["Te", "4c", 0.2885, 0.25, 0.2102], ["Te", "4c", 0.4944, 0.25, 0.6212]], "relaxed_in": "r²SCAN+rVV10", "starting_structure": "a calculated one from the Alexandria database"}, "ground_state": {"method": "r²SCAN+rVV10", "program": "our DFT code", "energy_above_hull_meV_per_atom": 21, "magnetic_order": "none"}, "notes_on_the_results": {"notes": ["Aligned by the mean electrostatic potential, HSE06's valence-band top lies 0.16 eV below r²SCAN+rVV10's, and its conduction-band bottom 0.17 eV above r²SCAN+rVV10's, whose gap is 0.83 eV with the supercell's settings. These values leave out spin–orbit coupling, which narrows the ground state's gap by 0.16 eV. Unless it is said below, a deep level stays put while those edges move, so its depth changes by that edge's shift.", "The level (0/−1) is shallow: no deeper state of its hole was found by a search that began in PBEsol, and a hydrogen-like model with a calculated band mass of 0.67 free-electron masses binds it by roughly 0.013 eV. No positive state was found to be stable in the gap (though the crossing (+1/−1) lies only 0.09 eV inside the valence band).", "At a charge of −1, it has 6 Te at 2.85 to 3.06 Å, where Sc had 6 Te at 2.84 to 3.00 Å.", "At a charge of +1 it or the atoms near it can rearrange, but the best such structure that was found misses being stable by 0.20 eV where it comes nearest: it has 6 Te at 2.76 to 3.14 Å, where Sc had 6 Te at 2.84 to 3.00 Å, and lies 0.5 Å off the site, and two Te have formed a bond of 2.92 Å.", "These energies put the crystal 21 meV per atom above its competing phases of other formulas, which is within the functional's error, so it is taken as level with them, which narrows the chemical potentials' range or fixes them.", "These further numbers aren't settled. A state at a charge of 0 isn't counted, since some of the charge is in a band. If it is counted, then by r²SCAN+rVV10's own states, at +1, 0 and −1, (0/−1) lies 0.01 eV inside the valence band. A carrier in a wide orbital is counted from its band edge there, and moves with it from r²SCAN to HSE06. The energy of so spread a hole depends on the cell. At its one k-point, the perfect crystal's highest filled level lies 0.11 eV below the valence-band top.", "With the Fermi level less than 0.36 eV below the conduction-band bottom its energy is below zero, so it would form until it had pushed the Fermi level back.", "The remaining notes are on the crystal's structure and ground state.", "The ground state's band edges weren't searched for again with spin–orbit coupling, so its gap with that may be too wide."]}, "run_times": {"this_property": ["Our DFT code, r²SCAN single point, 2 runs (20 atoms): 11 s (16 k-points) and 35 s (60 k-points) on 4 vCPUs.", "Our DFT code, r²SCAN single point with band energies, 2 runs (20 atoms, 48 k-points): 9 s (bands at 12 k-points) and 27 s (bands at 75 k-points) on 16 vCPUs (AMD EPYC).", "Our DFT code, r²SCAN single point with band energies (20 atoms, 32 k-points, bands at 4 k-points): 28 s on 4 vCPUs (Intel Xeon 6975P-C).", "Our DFT code, HSE06 single point with band energies (20 atoms, 24 k-points, bands at 5 k-points): 6.2 min on 32 vCPUs (AMD EPYC).", "Our DFT code, r²SCAN DFPT Γ-point phonons, permittivity and Born charges with their ground state (20 atoms, 48 k-points, 180-point k-mesh for the density and further k-points of its own for the field's response): 19 s on one H100 GPU.", "Our DFT code, r²SCAN DFPT Γ-point phonons with their ground state (20 atoms, 144 k-points): 6.0 min on 16 vCPUs (AMD EPYC).", "pydefect, finite-size charge corrections, 8 runs: 2 to 3 s each on 4 vCPUs (AMD EPYC), summing to 20 s.", "Its runs, timed or not, include those on the perfect crystal, and any on an element, but not those behind its hull of competing phases."]}}